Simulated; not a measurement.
{"formula": "K2Se5S4", "space_group": "P1", "property": "relaxed structure and formation energy", "method": {"name": "r²SCAN+rVV10", "program": "dft"}, "notes": ["The hull is built from a list of measured and predicted phases of these elements, in the same method. Most of those were relaxed by a learned potential and then loosely by DFT, which in a few left the potential's cell as it was.", "A label such as K1 counts that element's sites, in the structure's order.", "The formation energy is relative to bcc K, trigonal Se and orthorhombic S₈.", "The gap in r²SCAN+rVV10 is typically 20 to 30% too narrow, by our tests."], "caution": "Some of these results are doubtful; see the notes after them.", "structure": {"cell": {"a": 6.326, "b": 6.193, "c": 9.139, "alpha": 91.12, "beta": 98.71, "gamma": 115.27}, "sites": [["K", "1a", 0, 0, 0], ["K", "1a", 0.4042, 0.8918, 0.578], ["Se", "1a", 0.3131, 0.5304, 0.2074], ["Se", "1a", 0.4018, 0.7842, -0.0339], ["Se", "1a", 0.6108, 0.4478, 0.116], ["Se", "1a", 0.6545, 0.1531, 0.2595], ["Se", "1a", 0.8777, 0.8083, 0.6421], ["S", "1a", 0.1493, 0.4728, 0.8022], ["S", "1a", 0.2213, 0.2273, 0.3825], ["S", "1a", 0.8304, 0.4955, 0.7702], ["S", "1a", 0.9728, 0.3161, 0.4471]], "relaxed_in": "r²SCAN+rVV10", "before_relaxation": {"source": "a calculated one from the Alexandria database", "space_group": "P1", "cell": {"a": 6.325, "b": 6.539, "c": 9.657, "alpha": 91.07, "beta": 99, "gamma": 108.27}, "sites": [["K", "1a", 0, 0, 0], ["K", "1a", 0.3495, 0.7514, 0.5464], ["Se", "1a", 0.3081, 0.4663, 0.2174], ["Se", "1a", 0.3985, 0.7184, 0.0133], ["Se", "1a", 0.6206, 0.3793, 0.1408], ["Se", "1a", 0.6814, 0.0973, 0.2743], ["Se", "1a", 0.9001, 0.8243, 0.6653], ["S", "1a", 0.1767, 0.485, 0.8284], ["S", "1a", 0.2484, 0.1758, 0.3943], ["S", "1a", 0.8697, 0.5319, 0.7879], ["S", "1a", 0.9802, 0.2403, 0.4539]]}}, "values": {"formation_energy_eV_per_atom": -0.387, "energy_above_hull_meV_per_atom": 69, "cohesive_energy_eV_per_atom": 2.9, "band_gap_eV": 1.17, "gap_is_direct": false, "least_direct_gap_eV": 1.29, "density_g_per_cm3": 3.13, "volume_Å3_per_atom": 28.97, "magnetic_order": "none", "dimensions_of_bonding": 3, "is_polar": true, "nearest_neighbours_Å": {"S–S": 2.03, "Se–S": 2.22, "Se–Se": 2.35, "K–Se": 3.22}, "neighbours": {"K1": "7 Se at 3.32 to 3.81 Å and 3 S (1 at 3.33, 1 at 3.39 and 1 at 3.58 Å) [1 more Se at 4.15 Å]", "K2": "5 Se at 3.22 to 3.85 Å and 5 S at 3.23 to 3.82 Å [2 more S at 4.06 to 4.10 Å]", "Se1": "2 Se at 2.41 and 2.72 Å, 1 S at 2.43 Å and 2 K at 3.37 and 3.85 Å", "Se2": "1 S at 2.25 Å, 1 Se at 2.72 Å (S–Se–Se 94°) and 3 K (2 at 3.39 and 1 at 3.62 Å)", "Se3": "2 Se at 2.35 and 2.41 Å (106° apart) and 2 K at 3.55 and 3.64 Å", "Se4": "1 S at 2.27 Å, 1 Se at 2.35 Å (S–Se–Se 112°) and 2 K at 3.60 and 3.81 Å", "Se5": "1 S at 2.22 Å and 3 K (1 at 3.22, 1 at 3.29 and 1 at 3.32 Å)", "S1 and S2": "1 S at 2.03 to 2.06 Å, 1 Se at 2.25 to 2.43 Å (S–S–Se 92 to 106°) and 2 K at 3.23 to 3.58 Å", "S3": "1 S at 2.06 Å, 1 Se at 2.22 Å (S–S–Se 107°) and 2 K at 3.39 and 3.75 Å", "S4": "1 S at 2.03 Å, 1 Se at 2.27 Å (S–S–Se 105°) and 1 K at 3.48 Å"}, "lowest_mixture_of_other_formulas": [{"formula": "K2S5", "space_group": "P2_12_12_1", "share_of_atoms": 0.509, "formation_energy_eV_per_atom": -0.723, "structure_is_from": "the Materials Project"}, {"formula": "Se", "share_of_atoms": 0.364}, {"formula": "K2Se5", "space_group": "C2/m", "share_of_atoms": 0.127, "formation_energy_eV_per_atom": -0.697, "structure_is_from": "Alexandria"}], "energy_above_that_mixture_meV_per_atom": 69}, "notes_on_the_results": {"notes": ["DFT reaches this structure both by itself and after a learned potential has taken the relaxation's first steps. No distortion of lower symmetry was looked for, except any that an order of spins or orbitals brings, so the crystal may be unstable against one.", "The crystal's relaxation moved far from the starting structure.", "No moments survive from a start with parallel spins.", "The band gap is indirect, from a point near k = (−0.25, 0.48, 0.28) to the zone-boundary point k = (0.5, 0, −0.5). The least direct gap lies at a point near k = (0.4, −0.57, 0.17). Here k is in the reciprocal axes of the conventional cell."], "on_the_method": {"known_error": "On compounds with a large volume per atom in our tests, it missed measured formation enthalpies by 0.06 eV per atom and volumes by 1.7% on average. Its competing phases and elements may have used any of our builds. Put on one zero, their energies agreed within 0.13 meV per atom in nine of ten, but about one magnetic run in fifty ended in another state."}}, "run_times": {"relaxation_and_ground_state": ["The learned potential PET-MAD, first guess at the structure, which DFT may not use (11 atoms): 9 s on 4 vCPUs (Intel Xeon).", "r²SCAN+rVV10 single point, 3 runs (11 atoms): from 10 s (32 k-points, spin-polarised) to 17 s (144 k-points) on 16 vCPUs (Intel Xeon), summing to 43 s.", "r²SCAN+rVV10 relaxation, 4 runs (11 atoms): from 9 s (24 k-points, 2 steps) to 52 s (32 k-points, 18 steps) on 16 vCPUs (Intel Xeon), summing to 1.7 min.", "r²SCAN+rVV10 single point with band energies, 2 runs (11 atoms, 40 k-points): 13 s (bands at 45 k-points) and 20 s (bands at 118 k-points) on 16 vCPUs (Intel Xeon).", "Together these used 49 vCPU-minutes."]}}